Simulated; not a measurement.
{"formula": "ScNi8P2", "space_group": "C2/m", "property": "plasma frequency and Fermi velocity", "method": {"name": "r²SCAN", "program": "The DFT code and BoltzTraP2 26.3.1", "known_error": "In our tests on 28 metals, its plasma frequencies missed the measured ones by 13% in the median and were mostly too high, most of all in the magnets Fe and FeSn, at 1.7 and 2.6 times the measured."}, "notes": ["BoltzTraP2 interpolated the bands from 432 irreducible k-points. The sums over the Fermi surface are at 300 K, without spin–orbit coupling. The plasma frequency is Drude's, unscreened. All electrons are taken to have one mean free path λ, which isn't calculated. Correlations that make electrons heavier are left out."], "structure": {"cell": {"a": 10.538, "b": 3.6, "c": 8.361, "beta": 126.48}, "sites": [["Sc", "2a", 0, 0, 0], ["Ni", "4i", 0.037, 0, 0.3831], ["Ni", "4i", 0.2432, 0, 0.885], ["Ni", "4i", 0.3178, 0, 0.6494], ["Ni", "4i", 0.3399, 0, 0.3668], ["P", "4i", 0.4302, 0, 0.1952]], "relaxed_in": "r²SCAN", "starting_structure": "a calculated one, made by putting other elements into a structure from the Materials Project or the Crystallography Open Database and relaxing it with the learned potential PET-OMat"}, "values": {"plasma_frequency_eV": 3.27, "rms_fermi_velocity_1e5_m_per_s": 2.74, "resistivity_times_mean_free_path_1e-16_ohm_m2": 13.6, "lowest_plasma_frequency_eV": 2.88, "highest_plasma_frequency_eV": 3.68, "resistivity_times_mean_free_path_along_best_axis_1e-16_ohm_m2": 11.2, "resistivity_times_mean_free_path_along_worst_axis_1e-16_ohm_m2": 17.3}, "ground_state": {"method": "r²SCAN", "program": "dft", "energy_above_hull_meV_per_atom": 40, "magnetic_order": "none"}, "notes_on_the_results": {"notes": ["The plasma frequency is 3.68 eV at 2° from the normal to the bc plane, 3.19 along b and 2.88 at 2° from c, with a root mean square of 3.27. On their own k-mesh, these sums have 0.63 states per eV and atom at the Fermi level.", "The resistivity times λ is 11.2 × 10⁻¹⁶ Ω m² normal to the bc plane, 13.6 along b and 17.3 along c, with a harmonic mean of 13.6."]}, "run_times": {"this_property": ["r²SCAN single point with band energies, 3 runs (11 atoms, 384 k-points): from 14 s (bands at 182 k-points) to 23 s (bands at 432 k-points) on 16 vCPUs (AMD EPYC), summing to 56 s.", "BoltzTraP2, band interpolation and Boltzmann transport, 2 runs (11 atoms, 8 bands): 4 s (182 irreducible k-points) and 4 s (432 irreducible k-points) on 4 vCPUs (AMD EPYC).", "Together these used 15 vCPU-minutes."]}}